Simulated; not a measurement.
{"formula": "CdPd3O4", "space_group": "Pm-3n", "property": "electron–phonon coupling and superconductivity", "method": {"name": "An attempt at harmonic phonons and their coupling to the electrons by linear response in r²SCAN, without spin–orbit coupling", "program": "dft", "known_error": "In our tests, several metals that have been made had an imaginary phonon in PBEsol, and of the 48 that didn't, three had one in r²SCAN."}, "caution": "The crystal's structure or ground state is in some doubt; see the notes after the results.", "structure": {"cell": {"a": 5.758}, "sites": [["Cd", "2a", 0, 0, 0], ["Pd", "6c", 0.25, 0, 0.5], ["O", "8e", 0.25, 0.25, 0.25]], "relaxed_in": "r²SCAN", "starting_structure": "a measured one from the Crystallography Open Database"}, "values": {"electron_phonon_coupling_lambda": null, "superconducting_temperature_K": null}, "ground_state": {"method": "r²SCAN", "program": "dft", "energy_above_hull_meV_per_atom": 0, "magnetic_order": "none"}, "notes_on_the_results": {"notes": ["No value is given. In r²SCAN it has an imaginary harmonic phonon, of 13.6i meV at Γ. The crystal may distort, or be held by its atoms' own motion, or the functional may be wrong. In that phonon, O has 100% of the atoms' mean square displacement. Of the mean square motion between O and its nearest neighbours (Pd), nearly all is across the bonds. The run stops at the first phonon past about 2.5i meV, so any that it hadn't reached may be more strongly imaginary.", "The remaining notes are on the crystal's structure and ground state.", "The ground state's bands, in r²SCAN, touch or overlap only slightly, and that functional can close a real gap."]}, "run_times": {"this_property": ["r²SCAN single point, 2 runs (16 atoms): 3 s (54 k-points) and 19 s (500 k-points) on 4 vCPUs.", "r²SCAN relaxation (16 atoms, 256 k-points, 2 steps): 6 s on 16 vCPUs (AMD EPYC).", "r²SCAN DFPT electron–phonon coupling with its ground state, Boltzmann resistivity and Eliashberg equations, stopped early after an imaginary phonon (16 atoms, 6×6×6 k-mesh, 2×2×2 q-mesh): 2.9 min on 60 vCPUs (AMD EPYC).", "Together these used 2.9 vCPU-hours."]}}